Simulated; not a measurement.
{"property": "core-level binding energies and their shifts (XPS)", "surface": "bare Mo(110)", "series": ["Core levels after adsorption of compounds of Hf on bare Mo(110), changing the ligands", "Core levels after adsorption of HfCp2Me2 on the close-packed faces of bare metals, changing the metal", "Core levels after adsorption of HfCp2Me2 on the metals, nitrides and oxides that meet in selective deposition, changing the surface"], "slab": "The slab was cut from the bulk crystal, with 4 atomic layers. The lowest 2 are held at the bulk's places. Here its cell has 64 Mo, Hf, 12 C and 16 H in all, on 1.12 nm², which makes 0.89 of the added species per nm².", "definition": "A binding energy is the energy that takes one electron out of that atom's core shell, with the other electrons relaxed and the nuclei held, as in the main line of an X-ray photoelectron spectrum (XPS). It counts from the Fermi level. For a shift from a gas, the clean face's work function is added. A shift is this line less the other, so that a positive one is a higher binding energy. Its initial-state part is the change in the depth of the shell's Kohn–Sham level without a hole, and its final-state part is the rest, which is negative where the hole is better screened. Satellites, multiplets and vibrations are left out.", "method": "Plane-wave PAW DFT in VASP 6.6.1, in r²SCAN, RPBE and PBEsol, all on that one structure, with a cutoff of 450 eV, real-space projectors, Gaussian smearing of 0.15 eV, a Γ-centred 3×3 mesh, and the Coulomb kernel cut off across the vacuum. The PAW files are Mo_sv, Hf_sv_GW, C and H. Each energy is the difference of two self-consistent total energies, with and without the hole (ΔSCF). The hole is spherical and has no spin, and the rest of the core is frozen. The runs have no spin. The electron goes to the Fermi level. Our own classical correction, for a charge and its mirror image with the calculated dipole, takes out the repulsion of the hole's periodic images. Charges are Bader's, from critic2, and count the hole's own. They're only a rough guide to a shift, since a hole makes its atom's basin swell, and the border between two atoms of one element moves easily. So a species' gain of Bader electrons overstates what the hole draws from the slab, most of all where its atom is bonded to the surface. A bond here is a distance within about 0.4 Å of the sum of two covalent radii.", "scale": "The calculation gives only differences, so each functional is made to match one measured line of each element, which no shift depends on: Hf 4f7/2 at 14.2 eV from the Fermi level in hafnium (as given by the X-Ray Data Booklet); C 1s at 290.84 eV in CH4 gas (as given by Wang and Chong, 2025); Mo 3d5/2 at 227.9 eV from the Fermi level in molybdenum (as given by the X-Ray Data Booklet).", "known_errors": "Our lab check was on faces of metals, clean and with atoms or small molecules. r²SCAN missed 19 measured shifts of the substrate's own top atoms by 0.07 eV on average, or 20% of their mean size (RPBE by 0.06 eV and PBEsol by 0.06 eV), and by 0.1 at most, and had the right sign in 15 of the 15 of 0.2 eV or more. It missed 34 binding energies by 0.20 eV on average, or 0.05% (RPBE by 0.26 eV and PBEsol by 0.27 eV), and by 0.7 at most. In a change of those from one species or surface to another it missed by 0.29 eV, or 23% of the changes' mean size. That met our own marks. It had no case like this one, with such a species on this sort of substrate, so these values' errors may be larger. A transition metal's own line in a compound is less sure: r²SCAN missed 6 measured shifts of Ti, Cr, Fe and Co between gases by 0.45 eV on average, or 18% (HSE06 by 0.30 eV). The scale of Hf is set in a metallic crystal, and carries over to other materials less well. On such scales r²SCAN's binding energies of gases were off from measurements by -0.1 to +0.1 eV for Sn, -1.2 to -0.3 eV for Ti, -1.1 to -0.3 eV for Cr, +0.3 to +0.4 eV for Fe and +0.2 to +0.9 eV for Co (at most 0.3%), and no other element was tested. A distance between such a line and another element's has that error too, and shifts between like compounds should be surer. On the molecules by which we chose the PAW files, r²SCAN's shifts differed on average from those of all-electron PySCF, whose whole core relaxes, by 0.04 eV for Hf (2%; 3 molecules; 0.25 eV in the final-state part alone), 0.05 eV for C (1%; 10 molecules; 0.03 eV in the final-state part alone) and 0.17 eV for Mo (3%; 4 molecules; 0.04 eV in the final-state part alone). In tests on Al, Cu or Ru, a line moved by 0.02 eV on average and 0.07 at most with the holes twice as far apart, at the same coverage (6 holes, in PBEsol); by 0.01 eV on average and 0.02 at most with a finer k-mesh (6 holes, in PBEsol); by 0.04 eV on average and 0.14 at most with a cutoff of 600 eV and exact projectors (6 holes, in r²SCAN). At the top of a tall species the holes' distance moved one by 0.11 eV. No thicker slab of a metal was tested. No shift of a surface species from a free molecule was checked against measurements, and such a one also has the error of the face's vacuum level. The lines are for this coverage, and include the field of the species in the other cells. In three PBEsol tests outside metals, a quarter of the coverage moved a line by 0.14 to 0.37 eV, or 14 to 27% of the species' change to the vacuum level. A line also depends on its structure: bonds 0.02 Å shorter moved one molecule's Hf 4f by 0.22 eV.", "doubts_on_the_structure": ["It counts as whole, but has 4 Hf–C bonds stretched by over 18%, and so has gone part of the way to a reaction."], "substrate": {"about": "Its own lines are of a hole in a supercell of 64 atoms of the bulk crystal, at the slab's calculated lattice. The scales' crystals have lattices of their own, so even a pure metal's line can differ a little from the one that sets its scale.", "binding_energy_eV": {"Mo 3d5/2": {"r²SCAN": 227.9, "RPBE": 227.9, "PBEsol": 227.9}}, "clean_face's_work_function_eV": {"r²SCAN": 4.63, "RPBE": 4.45, "PBEsol": 4.74}, "work_function_with_the_species_in_r²SCAN_eV": 3.22}, "lines": [{"line": "Hf 4f7/2", "atom": "Hf1", "which_is": "Hf in HfCp2Me2, bonded to 2 H and 8 C, and to 3 Mo of the surface", "atoms_like_it_with_itself": 1, "bond_lengths_ang": {"H": [2.1, 2.15], "C": "2.47 to 2.57", "surface Mo": [2.76, 2.83, 3.43]}, "height_over_the_clean_face's_outermost_heavy_atom_ang": 2.4, "binding_energy_eV": {"r²SCAN": 15.24, "RPBE": 15.17, "PBEsol": 15.11}, "shifts": [{"from": "free HfCp2Me2's Hf bonded to 12 C", "eV": {"r²SCAN": -1.09, "RPBE": -1.16, "PBEsol": -0.95}, "initial-state_part_in_r²SCAN_eV": 1.7, "final-state_part_in_r²SCAN_eV": -2.79}], "in_r²SCAN": {"bader_charge_without_and_with_the_hole_e": [1.72, 1.29], "species'_gain_of_bader_electrons_with_the_hole": 1.23, "correction_for_the_hole's_images_already_included_eV": 0.0}}, {"line": "C 1s", "atom": "C2", "which_is": "C in HfCp2Me2, bonded to 3 H and Hf, and to 3 Mo of the surface", "atoms_like_it_with_itself": 1, "bond_lengths_ang": {"H": [1.13, 1.14, 1.15], "Hf": [2.57], "surface Mo": [2.3, 2.45, 2.49]}, "height_over_the_clean_face's_outermost_heavy_atom_ang": 1.8, "binding_energy_eV": {"r²SCAN": 284.93, "RPBE": 284.93, "PBEsol": 285.0}, "shifts": [{"from": "free HfCp2Me2's C bonded to 3 H and Hf", "eV": {"r²SCAN": 1.14, "RPBE": 0.97, "PBEsol": 1.18}, "initial-state_part_in_r²SCAN_eV": 3.96, "final-state_part_in_r²SCAN_eV": -2.82}], "in_r²SCAN": {"bader_charge_without_and_with_the_hole_e": [-0.61, -1.25], "species'_gain_of_bader_electrons_with_the_hole": 0.75, "correction_for_the_hole's_images_already_included_eV": 0.0}}, {"line": "C 1s", "atom": "C3", "which_is": "C in HfCp2Me2, bonded to H and 2 C, and to 3 Mo of the surface", "atoms_like_it_with_itself": 1, "bond_lengths_ang": {"H": [1.15], "C": [1.48, 1.49], "surface Mo": [2.4, 2.41, 2.47]}, "height_over_the_clean_face's_outermost_heavy_atom_ang": 1.9, "binding_energy_eV": {"r²SCAN": 284.86, "RPBE": 284.89, "PBEsol": 285.01}, "shifts": [{"from": "free HfCp2Me2's C bonded to H, 2 C and Hf", "eV": {"r²SCAN": -0.65, "RPBE": -0.72, "PBEsol": -0.48}, "initial-state_part_in_r²SCAN_eV": 1.98, "final-state_part_in_r²SCAN_eV": -2.63}], "in_r²SCAN": {"bader_charge_without_and_with_the_hole_e": [-0.38, -1.2], "species'_gain_of_bader_electrons_with_the_hole": 0.81, "correction_for_the_hole's_images_already_included_eV": 0.0}}, {"line": "C 1s", "atom": "C4", "which_is": "C in HfCp2Me2, bonded to 3 H and Hf, and to 2 Mo of the surface", "atoms_like_it_with_itself": 1, "bond_lengths_ang": {"H": [1.1, 1.14, 1.14], "Hf": [2.56], "surface Mo": [2.31, 2.5]}, "height_over_the_clean_face's_outermost_heavy_atom_ang": 2.0, "binding_energy_eV": {"r²SCAN": 284.52, "RPBE": 284.54, "PBEsol": 284.6}, "shifts": [{"from": "free HfCp2Me2's C bonded to 3 H and Hf", "eV": {"r²SCAN": 0.73, "RPBE": 0.57, "PBEsol": 0.78}, "initial-state_part_in_r²SCAN_eV": 3.42, "final-state_part_in_r²SCAN_eV": -2.69}], "in_r²SCAN": {"bader_charge_without_and_with_the_hole_e": [-0.49, -1.21], "species'_gain_of_bader_electrons_with_the_hole": 0.75, "correction_for_the_hole's_images_already_included_eV": 0.0}}, {"line": "C 1s", "atom": "C5", "which_is": "C in HfCp2Me2, bonded to H and 2 C, and to Mo of the surface", "atoms_like_it_with_itself": 2, "bond_lengths_ang": {"H": [1.08], "C": [1.39, 1.48], "surface Mo": [2.46]}, "height_over_the_clean_face's_outermost_heavy_atom_ang": 2.5, "binding_energy_eV": {"r²SCAN": 284.06, "RPBE": 284.05, "PBEsol": 284.16}, "shifts": [{"from": "free HfCp2Me2's C bonded to H, 2 C and Hf", "eV": {"r²SCAN": -1.45, "RPBE": -1.56, "PBEsol": -1.34}, "initial-state_part_in_r²SCAN_eV": 1.08, "final-state_part_in_r²SCAN_eV": -2.53}], "in_r²SCAN": {"bader_charge_without_and_with_the_hole_e": [-0.15, -1.28], "species'_gain_of_bader_electrons_with_the_hole": 0.8, "range_of_the_like_atoms'_initial-state_shifts_from_this_one_eV": [0.0, 0.08], "correction_for_the_hole's_images_already_included_eV": 0.0}}, {"line": "C 1s", "atom": "C6", "which_is": "C in HfCp2Me2, bonded to H, 2 C and Hf", "atoms_like_it_with_itself": 1, "bond_lengths_ang": {"H": [1.09], "C": [1.42, 1.47], "Hf": [2.47]}, "height_over_the_clean_face's_outermost_heavy_atom_ang": 3.4, "binding_energy_eV": {"r²SCAN": 284.09, "RPBE": 284.09, "PBEsol": 284.21}, "shifts": [{"from": "free HfCp2Me2's C bonded to H, 2 C and Hf", "eV": {"r²SCAN": -1.42, "RPBE": -1.52, "PBEsol": -1.28}, "initial-state_part_in_r²SCAN_eV": 1.01, "final-state_part_in_r²SCAN_eV": -2.43}], "in_r²SCAN": {"bader_charge_without_and_with_the_hole_e": [-0.24, -1.28], "species'_gain_of_bader_electrons_with_the_hole": 0.86, "correction_for_the_hole's_images_already_included_eV": -0.01}}, {"line": "C 1s", "atom": "C7", "which_is": "C in HfCp2Me2, bonded to H, 2 C and Hf", "atoms_like_it_with_itself": 5, "bond_lengths_ang": {"H": [1.08], "C": [1.41, 1.42], "Hf": [2.53]}, "height_over_the_clean_face's_outermost_heavy_atom_ang": 3.9, "binding_energy_eV": {"r²SCAN": 284.98, "RPBE": 284.93, "PBEsol": 284.99}, "shifts": [{"from": "free HfCp2Me2's C bonded to H, 2 C and Hf", "eV": {"r²SCAN": -0.53, "RPBE": -0.68, "PBEsol": -0.5}, "initial-state_part_in_r²SCAN_eV": 1.52, "final-state_part_in_r²SCAN_eV": -2.05}], "in_r²SCAN": {"bader_charge_without_and_with_the_hole_e": [-0.12, -1.28], "species'_gain_of_bader_electrons_with_the_hole": 0.82, "range_of_the_like_atoms'_initial-state_shifts_from_this_one_eV": [-0.09, 0.07], "correction_for_the_hole's_images_already_included_eV": -0.03}}, {"line": "C 1s", "atom": "C8", "which_is": "C in HfCp2Me2, bonded to H and 2 C", "atoms_like_it_with_itself": 1, "bond_lengths_ang": {"H": [1.08], "C": [1.39, 1.42]}, "height_over_the_clean_face's_outermost_heavy_atom_ang": 3.4, "binding_energy_eV": {"r²SCAN": 284.24, "RPBE": 284.17, "PBEsol": 284.28}, "shifts": [{"from": "free HfCp2Me2's C bonded to H, 2 C and Hf", "eV": {"r²SCAN": -1.27, "RPBE": -1.43, "PBEsol": -1.21}, "initial-state_part_in_r²SCAN_eV": 1.45, "final-state_part_in_r²SCAN_eV": -2.72}], "in_r²SCAN": {"bader_charge_without_and_with_the_hole_e": [-0.06, -1.25], "species'_gain_of_bader_electrons_with_the_hole": 0.88, "correction_for_the_hole's_images_already_included_eV": 0.0}}, {"line": "Mo 3d5/2", "atom": "Mo9", "which_is": "surface Mo bonded to 10 Mo, and to C and Hf of the species", "atoms_like_it_with_itself": 2, "bond_lengths_ang": {"Mo": "2.64 to 3.15", "species C": [2.3], "species Hf": [2.76]}, "height_over_the_clean_face's_outermost_heavy_atom_ang": 0.0, "binding_energy_eV": {"r²SCAN": 227.58, "RPBE": 227.6, "PBEsol": 227.6}, "shifts": [{"from": "the substrate's own line", "eV": {"r²SCAN": -0.31, "RPBE": -0.3, "PBEsol": -0.3}, "initial-state_part_in_r²SCAN_eV": -0.3, "final-state_part_in_r²SCAN_eV": -0.01}], "in_r²SCAN": {"bader_charge_without_and_with_the_hole_e": [0.02, -0.45], "range_of_the_like_atoms'_initial-state_shifts_from_this_one_eV": [0.0, 0.09], "correction_for_the_hole's_images_already_included_eV": 0.0}}, {"line": "Mo 3d5/2", "atom": "Mo10", "which_is": "surface Mo bonded to H and 10 Mo, and to C of the species", "atoms_like_it_with_itself": 4, "bond_lengths_ang": {"H": [2.02], "Mo": "2.66 to 3.17", "species C": [2.45]}, "height_over_the_clean_face's_outermost_heavy_atom_ang": 0.0, "binding_energy_eV": {"r²SCAN": 227.74, "RPBE": 227.73, "PBEsol": 227.73}, "shifts": [{"from": "the substrate's own line", "eV": {"r²SCAN": -0.16, "RPBE": -0.17, "PBEsol": -0.17}, "initial-state_part_in_r²SCAN_eV": -0.05, "final-state_part_in_r²SCAN_eV": -0.11}], "in_r²SCAN": {"bader_charge_without_and_with_the_hole_e": [0.09, -0.35], "range_of_the_like_atoms'_initial-state_shifts_from_this_one_eV": [-0.01, 0.08], "correction_for_the_hole's_images_already_included_eV": 0.0}}, {"line": "Mo 3d5/2", "atom": "Mo11", "which_is": "surface Mo bonded to 10 Mo, and to 2 C of the species", "atoms_like_it_with_itself": 2, "bond_lengths_ang": {"Mo": "2.69 to 3.17", "species C": [2.41, 2.46]}, "height_over_the_clean_face's_outermost_heavy_atom_ang": 0.1, "binding_energy_eV": {"r²SCAN": 227.87, "RPBE": 227.85, "PBEsol": 227.86}, "shifts": [{"from": "the substrate's own line", "eV": {"r²SCAN": -0.02, "RPBE": -0.05, "PBEsol": -0.04}, "initial-state_part_in_r²SCAN_eV": 0.08, "final-state_part_in_r²SCAN_eV": -0.1}], "in_r²SCAN": {"bader_charge_without_and_with_the_hole_e": [0.25, -0.2], "correction_for_the_hole's_images_already_included_eV": 0.0}}, {"line": "Mo 3d5/2", "atom": "Mo12", "which_is": "surface Mo bonded to 10 Mo, and to Hf of the species", "atoms_like_it_with_itself": 1, "bond_lengths_ang": {"Mo": "2.68 to 3.15", "species Hf": [3.43]}, "height_over_the_clean_face's_outermost_heavy_atom_ang": 0.1, "binding_energy_eV": {"r²SCAN": 227.76, "RPBE": 227.74, "PBEsol": 227.75}, "shifts": [{"from": "the substrate's own line", "eV": {"r²SCAN": -0.13, "RPBE": -0.15, "PBEsol": -0.14}, "initial-state_part_in_r²SCAN_eV": 0.0, "final-state_part_in_r²SCAN_eV": -0.13}], "in_r²SCAN": {"bader_charge_without_and_with_the_hole_e": [-0.01, -0.45], "correction_for_the_hole's_images_already_included_eV": 0.0}}], "agreement_of_the_functionals": {"shifts_whose_sign_they_agree_on": 11, "shifts_whose_sign_they_disagree_on": 0, "other_shifts_within_0.1_eV_of_zero_in_one_or_more": 1, "their_mean_span": "0.15 eV, or 20% of the shifts' mean size"}, "clean_face's_top_atoms'_binding_energies_in_r²SCAN_eV": ["Mo bonded to 10 Mo, 0.0 Å deep: 227.71", "Mo bonded to 14 Mo, 2.1 Å deep: 228.03"], "structure": {"about": "In Å, with z along the outward normal. The atoms with lines are numbered, and the rest of the species and the slab's nearest atoms follow.", "cell_ang": [[10.891, 0.0, 0.0], [-3.63, 10.268, 0.0], [0.0, 0.0, 23.0]], "atoms": ["Hf1 0.00 0.00 0.00", "C2 -2.41 0.59 -0.67", "C3 -1.77 -3.73 -0.59", "C4 2.20 -1.23 -0.43", "C5 -2.83 -2.93 0.07", "C6 -0.83 -2.14 0.93", "C7 -0.53 1.98 1.48", "C8 -2.24 -2.06 0.99", "Mo9 -1.21 -0.18 -2.47", "Mo10 -3.94 -0.13 -2.45", "Mo11 -3.04 -2.71 -2.37", "Mo12 0.64 2.37 -2.39", "C -0.50 -3.16 -0.08", "H 0.35 -3.82 0.10", "H -0.23 -2.02 1.84", "H -2.80 -1.44 1.68", "H -3.88 -3.21 0.09", "H -1.88 -4.87 -0.44", "C -0.25 0.89 2.34", "C 1.12 0.55 2.18", "C 1.68 1.43 1.22", "C 0.66 2.30 0.78", "H -0.95 0.41 3.01", "H 1.64 -0.23 2.71", "H 2.70 1.43 0.87", "H 0.79 3.14 0.09", "H -1.48 2.49 1.37", "H -3.43 0.10 -0.50", "H -2.63 1.70 -0.50", "H -2.08 0.34 0.38", "H 2.50 -2.33 -0.43", "H 3.10 -0.75 -0.01", "H 1.54 -1.34 0.49", "Mo -2.07 -5.27 -2.40", "Mo 2.46 -2.71 -2.42", "Mo -2.12 2.37 -2.40", "Mo -0.33 -2.74 -2.33", "Mo 1.53 -0.18 -2.37", "Mo -2.12 -1.47 -4.59", "Mo -0.28 1.13 -4.58", "Mo -3.02 1.13 -4.60", "Mo -6.60 -0.15 -2.47", "Mo -4.83 -1.46 -4.60", "Mo -5.73 -2.75 -2.47", "Mo 1.52 3.69 -4.57", "Mo 3.35 2.40 -2.46", "Mo -3.92 -4.03 -4.57", "Mo -0.30 4.97 -2.44", "Mo -4.88 2.46 -2.44", "Mo -2.95 4.92 -2.46", "Mo -5.74 1.11 -4.58", "Mo 0.62 -1.45 -4.61", "Mo 2.43 1.13 -4.60", "Mo 2.40 4.97 -2.47", "Mo -1.22 -4.00 -4.58", "Mo -1.19 3.70 -4.59"]}, "run_times": ["the ground state of a slab in VASP, in PBEsol and then RPBE and then r²SCAN (93 atoms): 2,583 s on 16 vCPUs (AMD EPYC).", "a core hole of a slab in VASP, in PBEsol and then RPBE and then r²SCAN, 12 runs (93 atoms): 2,591 to 4,616 s each on 16 vCPUs (AMD EPYC, Intel Xeon)."]}